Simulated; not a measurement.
{"formula": "MgBi3", "space_group": "Imm2", "property": "plasma frequency and Fermi velocity", "method": {"name": "r²SCAN+rVV10", "program": "The DFT code and BoltzTraP2 26.3.1", "known_error": "In our tests on 28 metals, its plasma frequencies missed the measured ones by 13% in the median and were mostly too high, most of all in the magnets Fe and FeSn, at 1.7 and 2.6 times the measured."}, "notes": ["BoltzTraP2 interpolated the bands from 290 irreducible k-points. The sums over the Fermi surface are at 300 K, without spin–orbit coupling. The plasma frequency is Drude's, unscreened. All electrons are taken to have one mean free path λ, which isn't calculated. Correlations that make electrons heavier are left out."], "values": {"plasma_frequency_eV": 5.93, "rms_fermi_velocity_1e5_m_per_s": 8.03, "resistivity_times_mean_free_path_1e-16_ohm_m2": 13.2, "lowest_plasma_frequency_eV": 3.9, "highest_plasma_frequency_eV": 8.2, "resistivity_times_mean_free_path_along_best_axis_1e-16_ohm_m2": 8.33, "resistivity_times_mean_free_path_along_worst_axis_1e-16_ohm_m2": 23.7}, "structure": {"cell": {"a": 3.353, "b": 12.262, "c": 5.842}, "sites": [["Mg", "2a", 0, 0, 0], ["Bi", "2b", 0, 0.5, 0.0507], ["Bi", "4d", 0, 0.3076, 0.6921]], "relaxed_in": "r²SCAN+rVV10", "starting_structure": "a calculated one from the Alexandria database"}, "ground_state": {"method": "r²SCAN+rVV10", "program": "dft", "energy_above_hull_meV_per_atom": 146, "magnetic_order": "none"}, "notes_on_the_results": {"notes": ["The plasma frequency is 8.20 eV along a, 4.78 along c and 3.90 along b, with a root mean square of 5.93. On their own k-mesh, these sums have 0.63 states per eV and atom at the Fermi level.", "The resistivity times λ is 8.33 × 10⁻¹⁶ Ω m² along a, 15.4 along c and 23.7 along b, with a harmonic mean of 13.2."]}, "run_times": {"this_property": ["r²SCAN+rVV10 single point with band energies (4 atoms, 432 k-points, bands at 112 k-points): 35 s on 4 vCPUs (Intel Xeon).", "r²SCAN+rVV10 single point with band energies, 2 runs (4 atoms, 432 k-points): 13 s (bands at 290 k-points) and 25 s (bands at 320 k-points) on 16 vCPUs (Intel Xeon).", "BoltzTraP2, band interpolation and Boltzmann transport, 2 runs (4 atoms, 5 bands): 13 s (290 irreducible k-points) and 16 s (112 irreducible k-points) on 4 vCPUs (AMD EPYC).", "Together these used 14 vCPU-minutes."]}}